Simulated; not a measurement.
{"formula": "AgAlGe2O6", "space_group": "C2/c", "property": "point defect", "of": {"defect": "Ge on Al's site"}, "method": {"name": "HSE06 supercell at one k-point, with the atoms held where r²SCAN left them after a search in PBEsol, and corrected for its size", "program": "VASP 6.6.1, with our DFT code for the band gap and the permittivities, and pydefect 0.10.1 for the correction"}, "notes": ["Charges from +1 to −1 were calculated, in a supercell of 80 atoms whose images lie 10.2 Å apart. There, at one mean-value k-point, away from Γ, VASP relaxed twelve defect structures with PBEsol, and then, with r²SCAN, the best at each charge that the defect held. A relaxation stops, often at its first step in the second functional, once it is predicted to gain under 4 meV more in the first or 8 meV in the second, and that gain is counted. One that runs out of steps may have up to 50 meV left. The size correction (after Kumagai and Oba) uses a static permittivity of 6.1 to 8.9 by axis.", "Only the nearest neighbours are listed, so longer bonds may be left out.", "The remaining notes are on the crystal's structure and ground state.", "r²SCAN puts Cu's and Ag's filled d levels too high, so such a compound's gap is typically 0.8 to 1.5 eV too narrow, and can close."], "caution": "Some of these results are doubtful; see the notes after them.", "structure": {"cell": {"a": 9.997, "b": 10.932, "c": 5.432, "beta": 112.04}, "sites": [["Ag", "4e", 0, 0.0978, 0.25], ["Al", "4e", 0, 0.7855, 0.25], ["Ge", "8f", 0.1907, 0.417, 0.1875], ["O", "8f", 0.0928, 0.2894, 0.045], ["O", "8f", 0.1233, 0.1125, 0.6932], ["O", "8f", 0.1537, 0.4577, 0.4688]], "relaxed_in": "r²SCAN", "starting_structure": "a calculated one from the Alexandria database"}, "values": {"host_band_gap_eV": 3.24, "stable_charges": null, "transition_levels": [{"charges": "+1/-1", "above_valence_band_eV": null, "below_conduction_band_eV": null}]}, "ground_state": {"method": "r²SCAN", "program": "our DFT code", "energy_above_hull_meV_per_atom": 75, "magnetic_order": "none"}, "notes_on_the_results": {"notes": ["VASP then ran HSE06 on three of the defect's structures and on the perfect cell, with the atoms held. Those are the states that were stable in r²SCAN or might become so, and the hybrid hasn't tested any other charge. The valence-band top is the perfect cell's highest level, moved by r²SCAN's step from its k-point to the true top, and the gap of 3.2 eV is HSE06's by our DFT code.", "As the Fermi level rises through the gap, the defect's charge seems to go from +1 to −1. (+1/−1) isn't settled: at a charge of 0, the study in r²SCAN, with self-interaction taken out, traps its electron, and the hybrid binds it less than that study does, and by under 0.6 eV if at all, on a structure from that study. Whatever that state's energy, the charges +1 and −1 cross 2.82 eV above the valence-band top and 0.42 eV below the conduction-band bottom, so the donor level is at least that deep. The charge of −1 may not be stable at all, since the state at a charge of 0 may lie lower.", "Counting from the valence-band top, the study from r²SCAN's energies, in the same gap, has (+1/0) at 2.41 eV; (0/−1) unsettled at 2.92 eV. That study's energy at a charge of 0 isn't plain r²SCAN's, whose self-interaction tends to spread a carrier. The trapped electron's energy is taken from its orbital, as calculated in the same structure without that carrier. Not all of that study's levels are settled.", "At a charge of +1, it has 4 O at 1.75 to 1.79 Å, where Al had 4 O at 1.73 to 1.77 Å. At a charge of −1, it has 4 O at 1.85 to 2.16 Å, where Al had 4 O at 1.73 to 1.77 Å, and lies 0.4 Å off the site, and 2 O atoms have moved 0.9 to 1.1 Å off their sites.", "With self-interaction taken out, the study in r²SCAN traps an electron 0.83 eV from the conduction-band bottom, at a charge of 0. Methods can differ by half an eV or more on such a carrier, even on one structure.", "These further numbers aren't settled. A state at a charge of 0 isn't counted, since a carrier is bound less than in r²SCAN with its self-interaction taken out. If it is counted, then by HSE06's own states, at +1, 0 and −1, the metastable (+1/0) lies 0.23 eV below the conduction-band bottom.", "HSE06 often makes so wide a gap too narrow, by a few tenths of an eV or, in the widest, by over 2 eV, so levels may lie further from one edge or both than is given, and one just inside the true gap may be missed."], "on_the_method": {"known_error": "This sort of defect wasn't checked systematically, but donors' levels deeper than 0.1 eV were 0.3 eV from measured ones on average, and anion vacancies' 0.5 eV."}}, "run_times": {"this_property": ["Our DFT code, r²SCAN single point (20 atoms, 36 k-points): 11 s on 4 vCPUs (AMD EPYC).", "Our DFT code, HSE06 single point with band energies (20 atoms, 36 k-points, bands at 1 k-point): 84 s on 16 vCPUs (AMD EPYC).", "Our DFT code, r²SCAN single point with band energies (20 atoms, 75 k-points, bands at 4 k-points): 15 s on 4 vCPUs (AMD EPYC).", "Our DFT code, r²SCAN DFPT Γ-point phonons, permittivity and Born charges with their ground state (20 atoms, 60 k-points, further k-points of its own for the field's response): 91 s on 16 vCPUs (AMD EPYC).", "pydefect, finite-size charge corrections, 17 runs: 2 to 3 s each on 4 vCPUs (AMD EPYC), summing to 40 s.", "Its runs, timed or not, include those on the perfect crystal, and the semilocal search for the defect's structures."]}}